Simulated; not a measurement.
{"formula": "C11H10MoNO4Pt", "space_group": "P-1", "property": "band gap", "method": {"name": "HSE06, without phonons or spin–orbit coupling, but for the values that name the coupling", "program": "dft", "known_error": ""}, "notes": ["The change that spin–orbit coupling makes to the gap is from HSE06 made self-consistent with it.", "Coordinates of k are in the reciprocal axes of the conventional cell."], "structure": {"cell": {"a": 7.988, "b": 8.534, "c": 9.824, "alpha": 76.58, "beta": 68.18, "gamma": 74.18}, "sites": [["N", "2i", 0.1169, 0.0601, 0.0961], ["H", "2i", 0.0672, 0.8224, 0.186], ["H", "2i", 0.0444, 0.6071, 1.0052], ["H", "2i", 0.153, 0.9061, 0.2904], ["H", "2i", 0.2178, 0.0454, 0.7123], ["H", "2i", 0.2257, 0.2591, 0.9539], ["H", "2i", 0.3007, 0.8393, 0.1197], ["H", "2i", 0.3132, 0.1778, 0.1038], ["H", "2i", 0.3817, 0.0691, 0.9505], ["H", "2i", 0.407, 0.5548, 0.923], ["H", "2i", 0.5177, 0.8288, 0.74], ["Mo", "2i", 0.2692, 0.6879, 0.6663], ["Pt", "2i", 0.373, 0.5248, 0.4306], ["C", "2i", 0.0413, 0.7777, 0.6111], ["C", "2i", 0.0595, 0.8583, 0.8718], ["C", "2i", 0.1267, 0.6915, 0.9279], ["C", "2i", 0.1606, 0.8984, 0.1786], ["C", "2i", 0.2187, 0.9236, 0.7751], ["C", "2i", 0.2226, 0.465, 0.6713], ["C", "2i", 0.2672, 0.1469, 0.023], ["C", "2i", 0.2804, 0.4915, 0.2952], ["C", "2i", 0.3212, 0.6647, 0.8858], ["C", "2i", 0.3789, 0.8082, 0.7911], ["C", "2i", 0.397, 0.7859, 0.4604], ["O", "2i", 0.0907, 0.1661, 0.4194], ["O", "2i", 0.1693, 0.3417, 0.7132], ["O", "2i", 0.2248, 0.4672, 0.2107], ["O", "2i", 0.4636, 0.8699, 0.3524]], "relaxed_in": "r²SCAN+rVV10", "starting_structure": "a measured one from the Crystallography Open Database"}, "values": {"band_gap_eV": 2.44, "gap_type": "indirect, but nearly direct", "valence_top_at": "zone-boundary point k = (0.5, 0, 0.5)", "conduction_bottom_at": "zone-boundary point k = (0, 0, 0.5)", "least_direct_gap_eV": 2.46, "least_direct_gap_at": "zone-boundary point k = (0.5, 0, 0.5)", "band_gap_with_spin_orbit_eV": 2.45, "least_direct_gap_with_spin_orbit_eV": 2.47}, "ground_state": {"method": "r²SCAN+rVV10", "program": "dft", "energy_above_hull_meV_per_atom": 295, "band_gap_eV": 1.86, "band_gap_with_spin_orbit_eV": 1.87, "magnetic_order": "none"}, "run_times": {"this_property": ["HSE06 single point with band energies (56 atoms, 18 k-points, bands at 6 k-points): 48 s on 32 vCPUs (AMD EPYC).", "HSE06 single point with band energies (56 atoms, 8 k-points, bands at 3 k-points): 62 s on 16 vCPUs (Intel Xeon).", "HSE06+SOC single point with band energies (56 atoms, 8 k-points, bands at 3 k-points): 93 s on 32 vCPUs (AMD EPYC).", "Together these used 92 vCPU-minutes."]}}